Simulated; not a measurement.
{"formula": "Sr3La4Se8", "space_group": "C2/m", "property": "relaxed structure and formation energy", "method": {"name": "r²SCAN+rVV10", "program": "dft"}, "notes": ["A learned potential took the relaxation's first steps, and DFT finished it. No distortion of lower symmetry was looked for, except any that an order of spins or orbitals brings, so the crystal may be unstable against one.", "The hull is built from a list of measured and predicted phases of these elements, in the same method. Most of those were relaxed by a learned potential and then loosely by DFT, which in a few left the potential's cell as it was.", "The states at the Fermi level are averaged over about 0.1 eV.", "A label such as Sr1 counts that element's sites, in the structure's order.", "The formation energy is relative to fcc Sr (ferromagnetic in r²SCAN+rVV10, unlike the real metal; the moments lower that metal by about 8 meV per Sr atom), double hcp La and trigonal Se.", "Our list of phases has no other structure of this formula, so none was compared."], "values": {"formation_energy_eV_per_atom": -2.286, "energy_above_hull_meV_per_atom": 69, "cohesive_energy_eV_per_atom": 5.24, "band_gap_eV": 0.0, "states_at_fermi_level_per_eV_per_atom": 0.31, "unenhanced_sommerfeld_coefficient_mJ_per_K2_per_mol_of_atoms": 0.74, "density_g_per_cm3": 5.22, "volume_Å3_per_atom": 30.75, "magnetic_order": "none", "dimensions_of_bonding": 3, "is_polar": false, "nearest_neighbours_Å": {"La–Se": 3.0, "Sr–Se": 3.06}, "neighbours": {"Sr1": "6 Se (2 at 3.08, 2 at 3.10 and 2 at 3.11 Å) [SrSe₆ octahedron]", "Sr2": "6 Se (2 at 3.06 and 4 at 3.07 Å) [SrSe₆ octahedron]", "La1 and La2": "6 Se at 3.00 to 3.05 Å [LaSe₆ octahedron]", "La3": "6 Se (2 at 3.06 and 4 at 3.07 Å) [LaSe₆ octahedron]", "Se1": "3 La (1 at 3.05 and 2 at 3.07 Å) and 3 Sr (2 at 3.06 and 1 at 3.08 Å)", "Se2": "3 La (1 at 3.03 and 2 at 3.06 Å) and 2 Sr at 3.07 Å", "Se3": "4 La (1 at 3.04, 1 at 3.05 and 2 at 3.07 Å) and 1 Sr at 3.10 Å", "Se4": "2 La at 3.00 and 3.01 Å and 3 Sr (2 at 3.07 and 1 at 3.11 Å)"}, "lowest_mixture_of_other_formulas": [{"formula": "SrLa2Se4", "space_group": "I-42d", "share_of_atoms": 0.467, "formation_energy_eV_per_atom": -2.382, "structure_is_from": "the Materials Project"}, {"formula": "LaSe", "space_group": "Fm-3m", "share_of_atoms": 0.267, "formation_energy_eV_per_atom": -2.274, "structure_is_from": "the Materials Project"}, {"formula": "SrSe", "space_group": "Fm-3m", "share_of_atoms": 0.267, "formation_energy_eV_per_atom": -2.388, "structure_is_from": "the Materials Project"}], "energy_above_that_mixture_meV_per_atom": 69}, "structure": {"cell": {"a": 12.24, "b": 12.26, "c": 8.661, "beta": 134.78}, "sites": [["Sr", "2a", 0, 0, 0], ["Sr", "4e", 0.25, 0.25, 0], ["La", "2b", 0, 0.5, 0], ["La", "2d", 0, 0.5, 0.5], ["La", "4f", 0.25, 0.25, 0.5], ["Se", "4g", 0, 0.2512, 0], ["Se", "4h", 0, 0.2531, 0.5], ["Se", "4i", 0.2536, 0, 0.5041], ["Se", "4i", 0.2596, 0, 0.0115]], "relaxed_in": "r²SCAN+rVV10", "before_relaxation": {"source": "a calculated one from the Alexandria database", "space_group": "C2/m", "cell": {"a": 12.318, "b": 12.344, "c": 8.712, "beta": 134.72}, "sites": [["Sr", "2a", 0, 0, 0], ["Sr", "4e", 0.25, 0.25, 0], ["La", "2b", 0, 0.5, 0], ["La", "2d", 0, 0.5, 0.5], ["La", "4f", 0.25, 0.25, 0.5], ["Se", "4g", 0, 0.2517, 0], ["Se", "4h", 0, 0.2541, 0.5], ["Se", "4i", 0.2553, 0, 0.5053], ["Se", "4i", 0.2616, 0, 0.0137]]}}, "notes_on_the_results": {"notes": ["Through its 6 Se, Sr1 shares edges with 4 Sr and 6 La, and corners with 6 La. Through its 6 Se, Sr2 shares edges with 2 Sr and 8 La, and corners with 6 Sr (Sr–Se–Sr 177 to 179°). Through its 6 Se, La1 shares edges with 4 Sr and 6 La, and corners with 6 Sr. Through its 6 Se, La2 shares edges with 6 Sr and 6 La. Through its 6 Se, La3 shares edges with 6 Sr and 4 La, and corners with 6 La (La–Se–La 179°).", "No lower state came from starting with parallel or opposed spins."], "on_the_method": {"known_error": "On compounds with a large volume per atom in our tests, it missed measured formation enthalpies by 0.06 eV per atom and volumes by 1.7% on average. Its competing phases and elements may have used any of our builds. Put on one zero, their energies agreed within 0.13 meV per atom in nine of ten, but about one magnetic run in fifty ended in another state."}}, "run_times": {"relaxation_and_ground_state": ["The learned potential PET-MAD, first guess at the structure, which DFT may not use (15 atoms): 11 s on 4 vCPUs (Intel Xeon).", "r²SCAN+rVV10 single point, 11 runs: from 5 s (15 atoms, 4×4×4 k-mesh, light settings) to 35 s (30 atoms, 32 k-points, spin-polarised, light settings) on 16 vCPUs, summing to 2.6 min.", "r²SCAN+rVV10 relaxation (15 atoms, 90 k-points, 4 steps): 12 s on 16 vCPUs (AMD EPYC).", "r²SCAN+rVV10 single point with band energies (15 atoms, 5×5×5 k-mesh, bands at 150 k-points): 27 s on 16 vCPUs (AMD EPYC).", "Together these used 53 vCPU-minutes."]}}